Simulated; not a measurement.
{"formula": "Na6ZnTe4", "space_group": "P6_3mc", "property": "relaxed structure and formation energy", "method": {"name": "r²SCAN+rVV10", "program": "dft"}, "notes": ["A learned potential took the relaxation's first steps, and DFT finished it. No distortion of lower symmetry was looked for, except any that an order of spins or orbitals brings, so the crystal may be unstable against one.", "The values with spin–orbit coupling rest on a further run, with no atom moved. All the others leave it out.", "The hull is built from a list of measured and predicted phases of these elements, in the same method. Most of those were relaxed by a learned potential and then loosely by DFT, which in a few left the potential's cell as it was.", "A label such as Na1 counts that element's sites, in the structure's order.", "The formation energy is relative to bcc Na, hcp Zn and trigonal Te.", "Our list of phases has no other structure of this formula, so none was compared.", "The gap in r²SCAN+rVV10 is typically 20 to 30% too narrow, by our tests.", "With spin–orbit coupling a gap in r²SCAN+rVV10 is usually too narrow, so it needn't be nearer the real one than the gap without."], "structure": {"cell": {"a": 9.951, "c": 7.547}, "sites": [["Na", "6c", 0.1504, 0.8496, 0], ["Na", "6c", 0.4762, 0.5238, 0.3194], ["Zn", "2b", "1/3", "2/3", 0.7021], ["Te", "2b", "1/3", "2/3", 0.057], ["Te", "6c", 0.1866, 0.8134, 0.5919]], "relaxed_in": "r²SCAN+rVV10", "before_relaxation": {"source": "a guess, made by putting other elements into another crystal's structure, and relaxing or resizing it with learned potentials", "space_group": "P6_3mc", "cell": {"a": 9.959, "c": 7.631}, "sites": [["Na", "6c", 0.1514, 0.8486, 0], ["Na", "6c", 0.4771, 0.5229, 0.3206], ["Zn", "2b", "1/3", "2/3", 0.7035], ["Te", "2b", "1/3", "2/3", 0.0562], ["Te", "6c", 0.1865, 0.8135, 0.5951]]}}, "values": {"formation_energy_eV_per_atom": -1.004, "energy_above_hull_meV_per_atom": 0, "cohesive_energy_eV_per_atom": 2.69, "band_gap_eV": 2.04, "gap_is_direct": true, "least_direct_gap_eV": 2.04, "density_g_per_cm3": 3.66, "volume_Å3_per_atom": 29.42, "magnetic_order": "none", "formation_energy_with_spin_orbit_eV_per_atom": -0.997, "band_gap_with_spin_orbit_eV": 1.87, "least_direct_gap_with_spin_orbit_eV": 1.87, "dimensions_of_bonding": 3, "is_polar": true, "nearest_neighbours_Å": {"Zn–Te": 2.66, "Na–Te": 3.03}, "neighbours": {"Na1": "4 Te (2 at 3.03, 1 at 3.14 and 1 at 3.18 Å) [NaTe₄, with angles of 86, 107 and 133°]", "Na2": "6 Te at 3.16 to 3.74 Å, 1 Zn at 3.40 Å and 4 Na (2 at 3.50 and 2 at 3.75 Å) [NaTe₆ octahedron, uneven bonds, angles 74 to 98°]", "Zn": "4 Te (3 at 2.66 and 1 at 2.68 Å) and 3 Na at 3.40 Å [ZnTe₄ tetrahedron]", "Te1": "1 Zn at 2.68 Å and 9 Na (3 at 3.16, 3 at 3.18 and 3 at 3.74 Å)", "Te2": "1 Zn at 2.66 Å and 7 Na at 3.03 to 3.44 Å"}, "lowest_mixture_of_other_formulas": [{"formula": "Na2Te", "space_group": "Fm-3m", "share_of_atoms": 0.818, "formation_energy_eV_per_atom": -1.104, "structure_is_from": "the Materials Project"}, {"formula": "ZnTe", "space_group": "F-43m", "share_of_atoms": 0.182, "formation_energy_eV_per_atom": -0.534, "structure_is_from": "the Materials Project"}], "energy_above_that_mixture_meV_per_atom": -4}, "notes_on_the_results": {"notes": ["Through its 4 Te, Na1 shares faces with 2 Na, edges with 2 Na and 1 Zn, and corners with 16 Na (Na–Te–Na 95 to 153°) and 2 Zn. Through its 6 Te, Na2 shares faces with 4 Na and 1 Zn, edges with 6 Na and 1 Zn, and corners with 16 Na (Na–Te–Na 127 to 153°) and 1 Zn. Through its 4 Te, Zn shares faces with 3 Na, edges with 6 Na, and corners with 9 Na.", "The relaxed crystal is itself among the listed phases, one built by analogy with a form of Na₆ZnS₄.", "No moments survive from a start with parallel spins.", "The band gap is direct, at Γ."], "on_the_method": {"known_error": "On compounds with a large volume per atom in our tests, it missed measured formation enthalpies by 0.06 eV per atom and volumes by 1.7% on average. Its competing phases and elements may have used any of our builds. Put on one zero, their energies agreed within 0.13 meV per atom in nine of ten, but about one magnetic run in fifty ended in another state."}}, "run_times": {"relaxation_and_ground_state": ["The learned potential PET-MAD, first guess at the structure, which DFT may not use (22 atoms): 5 s on 4 vCPUs (AMD EPYC).", "r²SCAN+rVV10 single point, 2 runs (22 atoms): 23 s (12 k-points) and 70 s (3×3×3 k-mesh, spin-polarised) on 4 vCPUs (Intel Xeon).", "r²SCAN+rVV10 single point (22 atoms, 80 k-points): 18 s on 16 vCPUs (Intel Xeon).", "r²SCAN+rVV10 relaxation (22 atoms, 3×3×3 k-mesh, 5 steps): 21 s on 16 vCPUs (Intel Xeon).", "r²SCAN+rVV10 single point with band energies (22 atoms, 3×3×3 k-mesh, bands at 40 k-points): 34 s on 16 vCPUs (Intel Xeon).", "r²SCAN+rVV10 single point with band energies (22 atoms, 3×3×3 k-mesh, bands at 3 k-points): 34 s on 4 vCPUs (Intel Xeon).", "r²SCAN+rVV10+SOC single point with band energies, 2 runs (22 atoms, 12 k-points): 32 s (with a search for the band edges over many further k-points) and 37 s (bands at 9 k-points) on 16 vCPUs (Intel Xeon).", "Together these used 47 vCPU-minutes."]}}